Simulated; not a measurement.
{"formula": "AgAuAl", "space_group": "I4mm", "property": "relaxed structure and formation energy", "method": {"name": "r²SCAN", "program": "our DFT code", "known_error": "On alloys and other crystals with few anions or none in our tests, it missed measured formation enthalpies by 0.05 eV per atom and volumes by 1.5% on average. Its competing phases and elements may have used any of our builds. Put on one zero, their energies agreed within 0.13 meV per atom in nine of ten, but about one magnetic run in fifty ended in another state."}, "notes": ["A learned potential took the relaxation's first steps, and DFT finished it. No distortion of lower symmetry was looked for, except any that an order of spins or orbitals brings, so the crystal may be unstable against one.", "The values with spin–orbit coupling rest on a further run, with no atom moved. All the others leave it out. In our tests on six compounds, our DFT code and VASP differed by 0.01 eV per atom on average in the coupling's effect on the formation energy.", "The hull is built from a list of measured and predicted phases of these elements, in the same method. Most of those were relaxed by a learned potential and then loosely by DFT, which in a few left the potential's cell as it was.", "In our tests the cohesive energies of 22 transition metals missed by 0.4 eV per atom on average, and a compound carries its elements' errors in proportion.", "The states at the Fermi level are averaged over about 0.1 eV.", "The formation energy is relative to fcc Ag, fcc Au and fcc Al.", "Our list of phases has no other structure of this formula, so none was compared."], "structure": {"cell": {"a": 3.315, "c": 8.955}, "sites": [["Ag", "2a", 0, 0, 0], ["Au", "2a", 0, 0, 0.3137], ["Al", "2a", 0, 0, 0.6676]], "relaxed_in": "r²SCAN", "before_relaxation": {"source": "a calculated one from the Alexandria database", "space_group": "I4mm", "cell": {"a": 3.369, "c": 8.955}, "sites": [["Ag", "2a", 0, 0, 0], ["Au", "2a", 0, 0, 0.3146], ["Al", "2a", 0, 0, 0.6674]]}}, "values": {"formation_energy_eV_per_atom": -0.2, "energy_above_hull_meV_per_atom": 78, "cohesive_energy_eV_per_atom": 3.49, "band_gap_eV": 0.0, "states_at_fermi_level_per_eV_per_atom": 0.23, "unenhanced_sommerfeld_coefficient_mJ_per_K2_per_mol_of_atoms": 0.55, "density_g_per_cm3": 11.2, "volume_Å3_per_atom": 16.41, "magnetic_order": "none", "formation_energy_with_spin_orbit_eV_per_atom": -0.212, "band_gap_with_spin_orbit_eV": 0.0, "states_at_fermi_level_with_spin_orbit_per_eV_per_atom": 0.24, "dimensions_of_bonding": 3, "is_polar": true, "nearest_neighbours_Å": {"Au–Al": 2.68, "Ag–Al": 2.78}, "neighbours": {"Ag": "5 Al (4 at 2.78 and 1 at 2.98 Å), 5 Au (1 at 2.81 and 4 at 2.88 Å) and 4 Ag at 3.32 Å", "Au": "5 Al (4 at 2.68 and 1 at 3.17 Å) and 5 Ag (1 at 2.81 and 4 at 2.88 Å)", "Al": "5 Au (4 at 2.68 and 1 at 3.17 Å) and 5 Ag (4 at 2.78 and 1 at 2.98 Å)"}, "shortest_distances_of_other_pairs_Å": {"Au–Au": 3.32, "Al–Al": 3.32}, "lowest_mixture_of_other_formulas": [{"formula": "Ag3Au", "space_group": "Pm-3m", "share_of_atoms": 0.444, "formation_energy_eV_per_atom": -0.059, "structure_is_from": "the Materials Project"}, {"formula": "AuAl2", "space_group": "Fm-3m", "share_of_atoms": 0.433, "formation_energy_eV_per_atom": -0.483, "structure_is_from": "the Materials Project"}, {"formula": "Au7Al4", "space_group": "P2_1/m", "share_of_atoms": 0.122, "formation_energy_eV_per_atom": -0.349, "structure_is_from": "our own calculations"}], "energy_above_that_mixture_meV_per_atom": 78}, "notes_on_the_results": {"notes": ["No lower state came from starting with parallel spins."]}, "run_times": {"relaxation_and_ground_state": ["The learned potential PET-MAD, first guess at the structure, which DFT may not use (3 atoms): 18 s on 4 vCPUs (AMD EPYC).", "Our DFT code, r²SCAN single point, 4 runs (3 atoms): from 5 s (800 k-points, light settings) to 10 s (800 k-points, spin-polarised, light settings) on 4 vCPUs (Intel Xeon), summing to 28 s.", "Our DFT code, r²SCAN relaxation (3 atoms, 800 k-points, 5 steps): 14 s on 4 vCPUs (Intel Xeon).", "Our DFT code, r²SCAN relaxation (3 atoms, 4,000 k-points, 7 steps): 19 s on 16 vCPUs (Intel Xeon).", "Our DFT code, r²SCAN single point with band energies (3 atoms, 864 k-points, bands at 348 k-points): 12 s on 4 vCPUs (Intel Xeon).", "Our DFT code, r²SCAN single point with density of states (3 atoms, 3,087 k-points): 18 s on 4 vCPUs (Intel Xeon).", "Our DFT code, r²SCAN+SOC single point with density of states (3 atoms, 3,087 k-points): 16 s on 16 vCPUs (Intel Xeon).", "Together these used 15 vCPU-minutes."]}}